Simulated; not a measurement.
{"reaction": "GaH2(CF3) → GaH2 + CF3", "what": "Loss of CF3 from dihydrido(trifluoromethyl)gallium as a radical, in the gas", "ligands": {"CF3": "trifluoromethyl"}, "about": "Each species is calculated as one uncharged molecule in vacuum, in its lowest form found, whatever its form in a real solid, liquid or vapour. Molecules are chosen to fill series, and some have never been made.", "series": ["Loss of CF3 from MH2(CF3) as a radical, in the gas", "Loss of X from GaH2X as a radical, in the gas", "Loss of CF3 from Ga(CF3)Z2 as a radical, in the gas"], "method": {"program": "The DFT code, in Gaussian basis sets, with all electrons and scalar relativity (X2C).", "structures": "Shapes, conformers and spins were searched with the learned potential OrbMol-v2. The lowest few of each spin were then relaxed in PBE0-D3(BJ), which also gave the harmonic vibrations. That used x2c-TZVPPall on C and H, and the energies' basis on other atoms.", "energies": "Single points on those structures, each with a search for lower electronic states, in x2c-TZVPPall (quadruple zeta from K on) with added diffuse functions, and with no counterpoise correction. Open shells are unrestricted, and so is a singlet where that lowers it. Each species has the spin that is lowest in ωB97M-V, which is the main method. ωB97M(2) is a double hybrid.", "CCSD(T)": "On restricted Hartree–Fock orbitals, in x2c-TZVPPall, plus MP2's change on going to x2c-QZVPPall with added diffuse functions. Hf to Hg instead have cc-pwCVTZ-PP and cc-pwCVQZ-PP, with core potentials. The valence is correlated, with any shells just under it, and the rest is frozen. It isn't extrapolated to a complete basis.", "thermal_terms": "An ideal gas at 1 bar, of rigid rotors with PBE0-D3(BJ)'s unscaled harmonic vibrations. The entropy of modes under about 100 cm⁻¹ is damped by Grimme's formula. Only one conformer counts, so entropies and free energies of floppy molecules are rough. All the methods share these terms, and the spin–orbit shift.", "charges_and_bond_orders": "Intrinsic charges and spin populations come from the DFT code's own form of intrinsic atomic orbitals, and bond orders are Wiberg–Mayer indices in similar orbitals.", "spin_orbit_coupling": "Only degenerate radicals' first-order lowering is counted, from their PBE0 orbitals, or for a free atom from the DFT code's built-in PBE atom."}, "check_against_measurements": "This reaction counts as unchecked, as the check had too few cases like it. On 36 measured main-group bond enthalpies (nearly all to H, halogens or alkyls, and none of them to Ga or In), ωB97M-V is off by a mean of 10 kJ/mol (3.1%), and passes the marks that were set beforehand.", "check_of_the_search": "Of 139 random reactions that were searched again, with 2.5 times the effort and other random starts, 0 of 263 species and 2 of 32 saddles came out over 4 kJ/mol lower. The largest fall in a barrier was 41 kJ/mol (13%). The reaction enthalpies moved by a mean of 0.1 kJ/mol (0.04%). That leaves out 1 whose repeat hadn't ended.", "products_less_reactants": {"enthalpy_at_298_K_kJ_per_mol": {"ωB97M-V": 312.6, "PBE0-D3(BJ)": 290.9, "r²SCAN-D4": 284.3, "ωB97M(2)": 312.8, "CCSD(T)": 312.2}, "agreement": "The 5 values agree on its sign. They span 29 kJ/mol, or 9% of ωB97M-V's.", "its_parts_kJ_per_mol": {"ωB97M-V electronic energy": 321.5, "spin–orbit shift": 0.0, "PBE0-D3(BJ) zero-point energy": -11.2, "heating to 298 K": 2.2}, "PBE0-D3(BJ)_entropy_at_298_K_J_per_mol_K": 155, "ωB97M-V_Gibbs_energy_at_1_bar_kJ_per_mol": {"298 K": 266, "500 K": 235, "700 K": 204}, "D3(BJ)_dispersion's_part_of_PBE0's_value_kJ_per_mol": 3.8}, "the_broken_bond_in_PBE0-D3(BJ)": {"ligand": "CF3", "distances_Å": {"Ga–C": 2.025}, "bond_order": 0.79, "relaxed_force_constant_N_per_m": 201, "ligand's_intrinsic_charge_e": -0.31, "ligand's_Bader_charge_e": -0.53, "electronic_energy_to_part_the_unrelaxed_fragments_kJ_per_mol": 326, "their_relaxation_afterwards_kJ_per_mol": {"the rest": -2, "the ligand": -24}}, "ceilings_on_the_rate": {"method": "A rough ceiling, as no path was searched: the equilibrium constant, times the rate at which the two products would rejoin if every collision of hard spheres 5 Å across did so, and at most kT/h. A barrier to rejoining, a change of spin or the need to line up makes the real rate lower, perhaps by powers of ten. It's the forward rate alone, in the high-pressure limit, so a small molecule at a reactor's pressure can be far slower, and a surface far faster. The rates aren't checked against measurements, and an error of 10 kJ/mol changes one 8-fold at 300 °C. The methods share their entropies, whose error can be tenfold too, and isn't in the spread.", "200 °C": {"log10_of_the_rate_per_s": {"ωB97M-V": -16.5, "PBE0-D3(BJ)": -14.2, "r²SCAN-D4": -13.4, "ωB97M(2)": -16.6, "CCSD(T)": -16.5}, "spread_across_methods_in_powers_of_ten": 3.2, "in_ωB97M-V": {"set_by": "the products' parting", "ΔH_kJ_per_mol": 311, "log10_of_the_prefactor_of_exp(−ΔH/RT)_per_s": 17.7}}, "300 °C": {"log10_of_the_rate_per_s": {"ωB97M-V": -10.6, "PBE0-D3(BJ)": -8.6, "r²SCAN-D4": -8.0, "ωB97M(2)": -10.6, "CCSD(T)": -10.5}, "spread_across_methods_in_powers_of_ten": 2.6, "in_ωB97M-V": {"set_by": "the products' parting", "ΔH_kJ_per_mol": 309, "log10_of_the_prefactor_of_exp(−ΔH/RT)_per_s": 17.6}}, "400 °C": {"log10_of_the_rate_per_s": {"ωB97M-V": -6.4, "PBE0-D3(BJ)": -4.7, "r²SCAN-D4": -4.2, "ωB97M(2)": -6.4, "CCSD(T)": -6.4}, "spread_across_methods_in_powers_of_ten": 2.2, "in_ωB97M-V": {"set_by": "the products' parting", "ΔH_kJ_per_mol": 308, "log10_of_the_prefactor_of_exp(−ΔH/RT)_per_s": 17.5}}}, "species": [{"species": "GaH2(CF3)", "name": "dihydrido(trifluoromethyl)gallium", "formula": "CH2F3Ga", "spin": "singlet", "starts_relaxed": {"by the learned potential": 24, "by DFT, until clearly higher": 4}, "in_PBE0-D3(BJ)": {"bonds_to_the_centre": [{"ligand": "H", "count": 2, "distances_Å": {"Ga–H": 1.544}, "bond_order": 0.94, "relaxed_force_constant_N_per_m": 238, "ligand's_intrinsic_charge_e": -0.14}, {"ligand": "CF3", "count": 1, "distances_Å": {"Ga–C": 2.025}, "bond_order": 0.79, "relaxed_force_constant_N_per_m": 201, "ligand's_intrinsic_charge_e": -0.31}], "angles_degrees": {"C–Ga–H": [117], "H–Ga–H": [126]}, "centre's_charge_e": {"intrinsic": 0.6, "Bader": 1.25}, "dipole_moment_D": 2.36, "highest_filled_level_eV": -8.68, "orbital_gap_eV": 6.39, "zero_point_energy_kJ_per_mol": 69.9, "entropy_at_298_K_J_per_mol_K": 334, "strongest_harmonic_infrared_bands_[cm⁻¹,km/mol]": [[738, 140], [1080, 230], [1112, 198], [1189, 185], [2036, 193]], "atoms_Å": "Ga 0.000 0.000 0.000; H 0.178 0.206 -1.520; H 0.131 1.083 1.092; F -1.059 -2.632 -0.281; C -0.403 -1.883 0.627; F -1.134 -1.934 1.758; F 0.757 -2.533 0.892"}}, {"species": "GaH2", "name": "gallium dihydride", "formula": "H2Ga", "spin": "doublet", "⟨S²⟩_in_ωB97M-V": 0.752, "starts_relaxed": {"by the learned potential": 8, "by DFT, until clearly higher": 3}, "in_PBE0-D3(BJ)": {"bonds_to_the_centre": [{"ligand": "H", "count": 2, "distances_Å": {"Ga–H": 1.58}, "bond_order": 0.95, "relaxed_force_constant_N_per_m": 196, "ligand's_intrinsic_charge_e": -0.14}], "angles_degrees": {"H–Ga–H": [121]}, "centre's_charge_e": {"intrinsic": 0.29, "Bader": 0.75}, "centre's_intrinsic_spin_population": 0.84, "dipole_moment_D": 0.19, "highest_filled_level_eV": -5.59, "orbital_gap_eV": 3.2, "zero_point_energy_kJ_per_mol": 26.4, "entropy_at_298_K_J_per_mol_K": 225, "strongest_harmonic_infrared_bands_[cm⁻¹,km/mol]": [[737, 116], [1803, 93], [1872, 370]], "atoms_Å": "Ga 0.000 0.000 0.000; H -1.482 -0.367 0.408; H 0.833 -0.936 -0.963"}}, {"species": "CF3", "name": "trifluoromethyl radical", "formula": "CF3", "smiles": "F[C](F)F", "spin": "doublet", "⟨S²⟩_in_ωB97M-V": 0.752}], "run_times": ["search over shapes, conformers and spins, with the learned potential OrbMol-v2, 3 runs (3 to 7 atoms): 13 to 21 s each on 4 vCPUs (AMD EPYC).", "PBE0-D3(BJ) relaxations and vibrations, in the DFT code, 3 runs (3 to 7 atoms): 25 to 269 s each on 4 vCPUs (AMD EPYC).", "single points in four functionals, with PBE0's charges and bond orders, in the DFT code, 3 runs (3 to 7 atoms): 10 to 64 s each on 4 vCPUs (AMD EPYC).", "CCSD(T) in a triple-zeta basis, and MP2 in a quadruple-zeta one, in the DFT code (7 atoms): 35 s on 8 vCPUs (AMD EPYC).", "CCSD(T) in a triple-zeta basis, and MP2 in a quadruple-zeta one, in the DFT code, 2 runs (3 to 4 atoms): 11 to 17 s each on 4 vCPUs (AMD EPYC).", "PBE0-D3(BJ) single points of the two unrelaxed fragments, in the DFT code (3 atoms): 7 s on 4 vCPUs (AMD EPYC)."]}